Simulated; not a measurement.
{"formula": "La6Ir3O", "space_group": "Cmc2_1", "property": "electric field gradients and quadrupole couplings", "method": {"name": "r²SCAN", "program": "dft", "known_error": "These runs use's own PAW data, which differ from the ground state's."}, "notes": ["The gradients are for atoms at rest. Vzz is the tensor's principal value of largest size. A coupling is the size of eQVzz/h, for the isotope's tabulated quadrupole moment Q (Stone, IAEA, INDC(NDS)-0833, 2021). A site's number counts its element's sites in the structure's order.", "Spin–orbit coupling is left out, which can move the gradients at and beside Ir. In our tests it moved some heavy elements' by next to nothing, and Bi's in Bi₂Se₃ by over half."], "caution": "Some of these results are doubtful; see the notes after them.", "values": {"sites": {"La1": {"Vzz_1e21_V_per_m2": -12.4, "asymmetry": 0.2, "isotope": "139La", "quadrupole_coupling_size_MHz": 61.8, "highest_NQR_line_MHz": 13.2}, "La2": {"Vzz_1e21_V_per_m2": -18.6, "asymmetry": 0.34, "isotope": "139La", "quadrupole_coupling_size_MHz": 92.6, "highest_NQR_line_MHz": 19.6}, "La3": {"Vzz_1e21_V_per_m2": 10.0, "asymmetry": 0.83, "isotope": "139La", "quadrupole_coupling_size_MHz": 50.0, "highest_NQR_line_MHz": 9.94}, "La4": {"Vzz_1e21_V_per_m2": 5.2, "asymmetry": 0.09, "isotope": "139La", "quadrupole_coupling_size_MHz": 25.9, "highest_NQR_line_MHz": 5.55}, "Ir1": {"Vzz_1e21_V_per_m2": -18.7, "asymmetry": 0.85, "Vzz_axis": "towards a neighbouring La", "isotope": "191Ir", "quadrupole_coupling_size_MHz": 369, "highest_NQR_line_MHz": 206}, "Ir2": {"Vzz_1e21_V_per_m2": -21.2, "asymmetry": 0.56, "Vzz_axis": "at 77° to its shortest bond (to La)", "isotope": "191Ir", "quadrupole_coupling_size_MHz": 418, "highest_NQR_line_MHz": 220}, "O": {"Vzz_1e21_V_per_m2": -0.35, "asymmetry": 0.31, "isotope": "17O", "quadrupole_coupling_size_MHz": 0.216, "highest_NQR_line_MHz": 0.064}}}, "structure": {"cell": {"a": 11.343, "b": 14.436, "c": 6.913}, "sites": [["La", "4a", 0, 0.0512, 0], ["La", "4a", 0, 0.2132, 0.4935], ["La", "8b", 0.1587, 0.2762, 0.9688], ["La", "8b", 0.1655, 0.4723, 0.4756], ["Ir", "4a", 0, 0.3913, 0.7515], ["Ir", "8b", 0.1776, 0.108, 0.7039], ["O", "4a", 0, 0.2031, 0.1382]], "relaxed_in": "r²SCAN", "starting_structure": "a calculated one from the Alexandria database"}, "ground_state": {"method": "r²SCAN", "program": "dft", "energy_above_hull_meV_per_atom": 19, "magnetic_order": "none"}, "notes_on_the_results": {"notes": ["By Löwdin's projections in the DFT code, Ir1's d orbitals hold 8.10 electrons, and dxy + dx²−y² − (dxz + dyz)/2 − dz² is −0.06, with z along the axis of Vzz; Ir2's d orbitals hold 8.12 electrons, and dxy + dx²−y² − (dxz + dyz)/2 − dz² is −0.03, with z along the axis of Vzz. These counts move charge from anions to cations, so they compare only between sites with like neighbours, and to about 0.03 electron. A positive imbalance makes Vzz more positive, but uneven p orbitals, which aren't counted, often outweigh it.", "The gradient at Ir1 and Ir2 is less sure than the known error says.", "At La1, La2, La3, La4 and O, a coarser mesh of k-points may change the gradient by up to a quarter, or by 0.04 × 10²¹ V/m² where it is small.", "Where the asymmetry is near 1, Vzz's sign and axis say little."]}, "run_times": {"this_property": ["r²SCAN single point with electric field gradients (20 atoms, 336 k-points): 3.8 min on 4 vCPUs (Intel Xeon).", "r²SCAN single point with electric field gradients on a coarser k-mesh as a check (20 atoms, 180 k-points): 6.2 min on 4 vCPUs (Intel Xeon).", "r²SCAN single point (20 atoms, 180 k-points): 61 s on 16 vCPUs (AMD EPYC).", "Together these used 56 vCPU-minutes."]}}